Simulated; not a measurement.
{"formula": "CuAlS2", "space_group": "P-4m2", "property": "point defect", "of": {"defect": "Al on Cu's site"}, "method": {"name": "r²SCAN supercell at one k-point, searched from several starting structures in PBEsol, corrected for its size, and set against HSE06's band edges", "program": "VASP 6.6.1, with our DFT code for the band edges and the permittivity, and pydefect 0.10.1 for the correction"}, "notes": ["Charges from +2 to 0 were calculated, in a supercell of 48 atoms whose images lie 9.9 Å apart. There, at one mean-value k-point, away from Γ, VASP relaxed ten defect structures with PBEsol, and then, with r²SCAN, the best at each charge that the defect held. A relaxation stops, often at its first step in the second functional, once it is predicted to gain under 4 meV more in the first or 8 meV in the second, and that gain is counted. One that runs out of steps may have up to 50 meV left. The size correction (after Kumagai and Oba) uses a static permittivity of 7.7 to 8.2 by axis.", "The remaining notes are on the crystal's structure and ground state.", "r²SCAN puts Cu's and Ag's filled d levels too high, so such a compound's gap is typically 0.6 to 1.1 eV too narrow, and can close."], "caution": "Some of these results are doubtful; see the notes after them.", "structure": {"cell": {"a": 3.709, "c": 5.326}, "sites": [["Cu", "1a", 0, 0, 0], ["Al", "1c", 0.5, 0.5, 0.5], ["S", "2g", 0, 0.5, 0.2529]], "relaxed_in": "r²SCAN", "starting_structure": "a calculated one from the Open Quantum Materials Database"}, "values": {"host_band_gap_eV": 2.76, "stable_charges": [2, 0], "further_charges_may_be_stable": true, "transition_levels": [{"charges": "+2/0", "above_valence_band_eV": 1.81, "below_conduction_band_eV": 0.94}], "formation_energy_with_fermi_level_at_valence_band_top_eV": {"+2": -0.7, "+1": 1.27, "0": 2.92}, "formation_energy_with_fermi_level_in_mid_gap_eV": 2.05, "growth_for_these_energies": {"favours_the_defect": "most", "chemical_potentials_from_elements_at_0_K_eV": {"Al": -1.15, "Cu": 0.0}, "in_equilibrium_with": ["elemental Cu", "solid CuAl₅S₈ from the Materials Project"]}, "opposite_growth": {"chemical_potentials_from_elements_at_0_K_eV": {"Al": -2.54, "Cu": 0.0}, "in_equilibrium_with": ["solid Cu₂AlS₃ from Alexandria"], "adds_to_formation_energy_eV": 1.39}, "capture_of_a_carrier": {"charge_before": 0, "captures": "hole", "zero_phonon_line_eV": 1.66, "relaxation_energy_eV": 0.89, "mean_phonon_energy_meV": 33, "huang_rhys_factor": 27.5, "classical_barrier_to_nonradiative_capture_eV": 0.16, "emission_peak_if_radiative_eV": 0.76, "emission_width_at_300_K_eV": 0.54}}, "ground_state": {"method": "r²SCAN", "program": "our DFT code", "energy_above_hull_meV_per_atom": 13, "magnetic_order": "none"}, "notes_on_the_results": {"notes": ["Aligned by the mean electrostatic potential, HSE06's valence-band top lies 0.79 eV below r²SCAN's, and its conduction-band bottom level with r²SCAN's, whose gap is 1.97 eV with the supercell's settings. Unless it is said below, a deep level stays put while those edges move, so its depth changes by that edge's shift.", "The level (+2/0) takes more than one electron at once (negative U), and there the charge +1 lies 0.16 eV higher.", "At a charge of +2, it has 4 S at 2.26 Å, where Cu had 4 S at 2.29 Å. At a charge of 0, it has 3 S at 2.29 to 2.34 Å and 2 Al at 2.72 Å, where Cu had 4 S at 2.29 Å (of which 1 S is now 2.94 Å away), and lies 0.8 Å off the site.", "At a charge of 0 the defect can capture a hole from the valence-band top, which frees 1.66 eV. The atoms then move, by 4.0 amu^½ Å in mass-weighted distance, and give 0.89 eV to phonons, so the emission peaks at 0.76 eV. Of that relaxation, 0.06 eV is the correction for the cell's size, mostly for the ions' polarisation beyond it. The motion and its forces are only those within the cell. By the forces that set off that motion, the phonons' mean energy is 33 meV, and so the Huang–Rhys factor is 27. That makes the band 0.40 eV wide at half its height in the cold, and 0.54 eV at 300 K. The two states' parabolas cross 0.16 eV up, which is the classical barrier to capture without light. Any error in HSE06's gap passes into these energies. This capture is at the level (+1/0), 1.66 eV above the valence-band top and 1.10 eV below the conduction-band bottom. That isn't among the levels above, since the state at a charge of +1 misses being stable by 0.16 eV where it comes nearest. In that state, with one unpaired electron and 43% of the atoms' spin on one Al and two S, it has 4 S at 2.28 to 2.49 Å, where Cu had 4 S at 2.29 Å, and lies 0.4 Å off the site. Stiff modes rule the phonons' mean energy, so the Huang–Rhys factor is a lower bound. In our tests in GaN, this method's emission peaks were 0.15 to 0.9 eV too low.", "No run was made at a negative charge, since the search stops where PBEsol shows no level of the defect's own for more electrons, so such a state isn't ruled out.", "These further numbers aren't settled. At a charge of +1 the search for a trapped electron found one that is bound by 0.96 eV, but only 19% of it lies on its leading atom. The distortion that traps the electron costs 1.25 eV, so that its light would peak at 0.54 eV.", "With the Fermi level less than 0.35 eV above the valence-band top its energy is below zero, so it would form until it had pushed the Fermi level back.", "Only the nearest neighbours are listed, so longer bonds may be left out. HSE06 often makes so wide a gap too narrow, by a few tenths of an eV or, in the widest, by over 2 eV, so levels may lie further from one edge or both than is given, and one just inside the true gap may be missed. The edges' error also passes into the formation energies of charged states, and of those with a shallow or localised carrier.", "The remaining notes are on the crystal's structure and ground state.", "The crystal lies 13 meV per atom above another structure of this formula, a measured one (COD 9009930) in space group I-42d."], "on_the_method": {"known_error": "This sort of defect wasn't checked systematically, but donors' levels deeper than 0.1 eV were 0.4 eV from measured ones on average, and anion vacancies' 0.6 eV; formation energies were 0.5 eV off for Schottky and Frenkel pairs, nearly all in halides, and a like calculation of neutral oxygen vacancies was 0.8 eV off."}}, "run_times": {"this_property": ["Our DFT code, r²SCAN single point (4 atoms, 108 k-points): 5 s on 4 vCPUs (AMD EPYC).", "Our DFT code, HSE06 single point with band energies (4 atoms, 108 k-points, bands at 1 k-point): 11 s on 16 vCPUs (AMD EPYC).", "Our DFT code, r²SCAN single point with band energies (4 atoms, 256 k-points, bands at 4 k-points): 6 s on 4 vCPUs (AMD EPYC).", "Our DFT code, r²SCAN DFPT Γ-point phonons, permittivity and Born charges with their ground state (4 atoms, 192 k-points, further k-points of its own for the field's response): 41 s on 4 vCPUs (AMD EPYC).", "pydefect, finite-size charge corrections, 17 runs: 2 to 3 s each on 4 vCPUs, summing to 41 s.", "Its runs, timed or not, include those on the perfect crystal, and any on an element, but not those behind its hull of competing phases."]}}